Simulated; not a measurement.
{"formula": "Rb3K2InI6", "space_group": "C2/m", "property": "effective masses", "method": {"name": "r²SCAN+rVV10 without spin–orbit coupling or phonons, as the bare bands' conductivity masses, averaged over each edge's carriers at 300 K", "program": "The DFT code and BoltzTraP2 26.3.1", "known_error": "We have no test on bands as narrow as its holes', whose masses depend strongly on the functional, and whose real carriers often hop as small polarons, while in our tests the electrons' masses of 12 semiconductors were 8% off HSE06's."}, "notes": ["A carrier's mass is the harmonic mean over directions.", "The distance to the next band is the least at one k-point, among the states within 0.1 eV of the edge.", "Spin–orbit coupling on its heavy atoms can change the masses markedly.", "Coordinates of k are in the reciprocal axes of the conventional cell.", "The remaining notes are on the crystal's structure and ground state.", "The gap of a halide in r²SCAN+rVV10 is typically 25 to 35% too narrow, by our tests."], "values": {"electron_mass_mₑ": 0.67, "electron_masses_by_direction_mₑ": {"along b": 0.31, "at 3° from c": 0.84, "at 3° from the normal to the bc plane": 15}, "electron_density_of_states_mass_mₑ": 1.2, "effective_density_of_conduction_states_at_300_K_per_cm3": 3.2e+19, "conduction_bottom_at": "zone-boundary point k = (1, 0, −0.5)", "distance_to_the_next_conduction_band_eV": 0.45, "hole_mass_mₑ": 5.2, "hole_masses_by_direction_mₑ": {"along b": 3.0, "at 3° from c": 5.4, "at 3° from the normal to the bc plane": 18}, "hole_density_of_states_mass_mₑ": 11, "effective_density_of_valence_states_at_300_K_per_cm3": 9.1e+20, "valence_top_at": "near k = (0.85, 0.24, −0.12)", "distance_to_the_next_valence_band_eV": 0.96}, "structure": {"cell": {"a": 22.001, "b": 5.043, "c": 10.109, "beta": 103.22}, "sites": [["Rb", "2a", 0, 0, 0], ["Rb", "4i", 0.3341, 0, 0.6653], ["K", "4i", 0.3334, 0, 0.1662], ["In", "2c", 0, 0, 0.5], ["I", "4i", 0.1637, 0, 0.591], ["I", "4i", 0.1693, 0, 0.0777], ["I", "4i", 0.4969, 0, 0.2576]], "relaxed_in": "r²SCAN+rVV10", "starting_structure": "a calculated one from the Alexandria database"}, "ground_state": {"method": "r²SCAN+rVV10", "program": "dft", "energy_above_hull_meV_per_atom": 16, "magnetic_order": "none"}, "notes_on_the_results": {"notes": ["The valence band comes within 0.02 eV of its top at the zone-boundary point k = (1, 0, −0.5) too."]}, "run_times": {"this_property": ["r²SCAN+rVV10 single point with band energies, 6 runs (12 atoms, 25 k-points): from 7 s (bands at 33 k-points) to 50 s (bands at 320 k-points) on 16 vCPUs, summing to 3.1 min.", "r²SCAN+rVV10 single point with band energies (12 atoms, 25 k-points, bands at 1 k-point): 15 s on 4 vCPUs (Intel Xeon).", "BoltzTraP2, band interpolation and Boltzmann transport (12 atoms, 2 bands, 726 irreducible k-points): 14 s on 4 vCPUs (AMD EPYC).", "Together these used 52 vCPU-minutes."]}}